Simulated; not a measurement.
{"material": "amorphous Sn₆₂In₂₇Al₁₁ oxide", "nominal_atomic_percent": {"Al": 3.91, "In": 9.61, "O": 64.41, "Sn": 22.06}, "how_its_cells_were_made": "The learned potential PET-MAD-S 1.6 cooled 6 melts of about 103 atoms (starting temperature 3300 to 3700 K) at 73 to 82 K/ps, with its pressure corrected to DFT's, to 45% of their starting temperature, and then to 300 K in a few ps. VASP, in r²SCAN+rVV10 without spin, then relaxed each glass's atoms and volume at 0 K. Springs kept the hot anions from pairing. So fast a quench leaves more disorder than a real glass has, and the composition may really crystallise or unmix.", "cell": "Number 1 of 6. One cell's values scatter about the glass's.", "atoms_in_the_cell": {"Al": 4, "In": 10, "O": 65, "Sn": 22}, "structure": {"method": "A learned potential's quench, last relaxed in r²SCAN+rVV10 by our DFT code.", "cubic_cell_side_angstrom": 10.965, "positions_angstrom": {"Al": [[2.1, 2.58, 5.19], [10.6, 0.06, 5.17], [2.2, 1.79, 8.25], [9.93, 2.74, 5.04]], "In": [[9.17, 8.64, 7.24], [7.35, 10.18, 5.01], [1.08, 9.88, 2.82], [8.9, 0.98, 2.6], [4.17, 8.75, 7.87], [9.6, 7.52, 4.06], [9.45, 4.26, 1.86], [5.66, 0.85, 9.28], [5.86, 3.78, 0.44], [2.75, 3.94, 2.04]], "O": [[10.85, 5.58, 2.74], [3.24, 1.31, 4.37], [4.15, 10.93, 10.56], [6.61, 5.65, 10.61], [5.24, 3.56, 3.74], [1.11, 0.81, 9.71], [8.85, 6.94, 6.04], [10.65, 0.28, 3.34], [8.63, 10.13, 1.49], [6.92, 10.68, 10.53], [5.39, 7.0, 7.77], [0.46, 1.85, 5.42], [0.4, 8.46, 7.38], [6.95, 8.08, 0.52], [2.37, 4.53, 5.85], [2.04, 10.41, 1.07], [6.37, 2.75, 9.76], [9.2, 1.38, 9.17], [7.95, 6.2, 3.47], [6.61, 0.81, 2.38], [3.96, 4.49, 0.4], [10.38, 4.52, 5.16], [4.01, 2.07, 1.7], [7.71, 10.15, 7.13], [2.7, 5.65, 8.78], [2.2, 0.11, 7.57], [4.8, 8.42, 9.84], [4.64, 9.08, 1.71], [1.62, 3.39, 3.65], [8.14, 4.84, 8.44], [6.91, 9.0, 3.41], [2.19, 8.81, 9.29], [8.29, 7.48, 8.98], [0.59, 7.06, 4.99], [1.42, 5.06, 0.54], [4.78, 4.18, 7.85], [3.71, 9.35, 5.92], [10.85, 8.23, 2.34], [0.12, 7.06, 10.24], [9.24, 2.97, 6.73], [2.65, 5.81, 3.06], [7.29, 4.29, 1.81], [10.57, 5.75, 8.09], [4.88, 10.72, 7.77], [8.88, 0.99, 5.13], [3.06, 2.21, 6.72], [10.38, 10.93, 7.05], [9.99, 9.61, 9.47], [5.63, 0.51, 5.02], [9.78, 1.39, 0.67], [4.77, 6.2, 5.12], [1.16, 10.14, 5.01], [7.19, 4.53, 5.96], [9.16, 6.27, 0.83], [6.76, 1.74, 7.44], [2.65, 8.56, 3.62], [9.42, 9.37, 5.06], [1.07, 3.19, 8.78], [3.39, 2.29, 9.56], [5.45, 6.21, 2.5], [2.59, 7.54, 1.01], [1.48, 2.65, 0.57], [9.29, 2.87, 3.35], [2.66, 7.23, 6.96], [9.79, 4.05, 10.7]], "Sn": [[5.05, 1.62, 3.43], [3.36, 9.13, 0.07], [1.93, 8.45, 5.51], [10.75, 2.38, 10.17], [6.64, 3.65, 7.87], [9.37, 5.88, 9.79], [2.76, 1.17, 0.3], [6.38, 7.28, 9.53], [3.86, 7.37, 2.67], [8.65, 1.07, 7.23], [2.48, 4.14, 10.03], [8.91, 10.82, 10.58], [0.64, 6.76, 1.23], [9.17, 5.08, 6.66], [3.89, 5.57, 6.82], [6.6, 9.79, 1.59], [3.86, 0.38, 6.14], [7.25, 6.4, 1.53], [0.69, 10.18, 8.5], [1.15, 5.25, 4.37], [1.22, 6.98, 8.53], [6.26, 5.2, 4.27]]}}, "density": {"method": "The volume that VASP's r²SCAN+rVV10 gave after the learned potential's quench.", "known_error": "It was 4% from the measured density (root mean square) in 45 oxide glasses and dense films.", "g_per_cm3": 6.18}, "thermal_conductivity": {"method": "Calculated by the harmonic theory of Allen and Feldman, in r²SCAN+rVV10 without spin, by our plane-wave PAW DFT code. That relaxed the cell's atoms again at its volume, to 0.003 eV/Å, and found its force constants by perturbation theory, at 500 eV and Γ. They were interpolated to 4×4×4 wavevectors, with the long-ranged forces of the Born charges. A mode's diffusivity sums its couplings to the others by the heat flux, and we gave that sum's delta function a Gaussian's standard deviation of 1.1 meV, which is four spacings of the lower half of the modes. The modes have Bose–Einstein statistics, and the structure is frozen at every temperature. Anharmonicity, the long free paths of sound waves, any electrons' heat and a film's interfaces are left out.", "known_error": "It usually reads low, and it failed its check on films. For about 55 bulk oxide glasses at room temperature, it gave a median 0.8 of the measured value, and 0.65 to 1.1 for eight in ten. About a quarter of those were measured as diffusivities, which we multiplied by our own heat capacities. For 19 oxide and nitride films the median was 0.8 too, but that range was 0.5 to 1.6, and it predicted the changes between one laboratory's films no better than assuming none. In–Zn and In–Ga–Zn oxides read 0.45 to 0.75, and no oxide of Hf or Zr could be checked. Other temperatures are nearly unchecked, and the cold values can be much lower still, as Si₃N₄'s was at 100 K.", "at_300_k_w_per_m_k": 0.735, "along_x_y_and_z_at_300_k_w_per_m_k": [0.695, 0.754, 0.757], "by_temperature_w_per_m_k": {"100 K": 0.392, "150 K": 0.523, "200 K": 0.618, "250 K": 0.686, "300 K": 0.735, "400 K": 0.797, "500 K": 0.831, "600 K": 0.852}}, "dielectric_response": {"method": "Perturbation theory in r²SCAN+rVV10 by our DFT code, on a shifted 2×2×2 mesh, with the ions' part from the harmonic modes at Γ. One soft mode can dominate that part in a cell.", "known_error": "These weren't themselves checked against measurements. In 356 oxide cells both constants were a median 2% above those of a method in VASP, whose static constant erred by about 25% against measured oxides. That one was 1.6 to 1.8 times too high for five of nine films with much La or Zr, and only 0.4 to 0.6 of the four highest measured constants, those of Nb₂O₅, SrTa₂O₆, LaLuO₃ and a bismuth borate.", "electronic_dielectric_constant": 4.09, "static_dielectric_constant": 12.9, "mean_born_charges_e": {"Al": 2.95, "In": 3.29, "O": -2.05, "Sn": 4.03}}, "run_times": ["r²SCAN+rVV10 relaxation, perturbation theory with a field and Allen–Feldman sums in our DFT code (101 atoms): 679 s on 16 vCPUs (AMD EPYC)."]}